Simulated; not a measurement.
{"formula": "VAgAu2", "space_group": "P4/mmm", "property": "altermagnetism and spin splitting", "method": {"name": "r²SCAN", "program": "dft", "known_error": "Its classing of a given order agreed with a second analysis for all 137 antiferromagnets in our tests, so it is as sure as the calculated order and structure."}, "notes": ["In the calculated order, spins are opposed in all of the V–V pairs at 2.90 Å and in none at 4.10 Å. The real crystal's pattern can be another.", "The values leave out spin–orbit coupling.", "The remaining notes are on the crystal's structure and ground state.", "r²SCAN can give a metal moments that are too large, or that the real one lacks, and can choose the wrong order."], "structure": {"cell": {"a": 2.898, "c": 7.974}, "sites": [["V", "1a", 0, 0, 0], ["Ag", "1b", 0, 0, 0.5], ["Au", "2h", 0.5, 0.5, 0.2362]], "relaxed_in": "r²SCAN", "starting_structure": "a calculated one from the Alexandria database"}, "values": {"is_altermagnet": false, "largest_spin_moment_within_a_sphere_μB": 2.04}, "ground_state": {"method": "r²SCAN", "program": "dft", "energy_above_hull_meV_per_atom": 1, "magnetic_order": "antiferromagnetic"}, "notes_on_the_results": {"notes": ["It isn't an altermagnet, since a translation takes one spin's atoms to the other's, which makes the two spins' bands the same at every k-point. None of the orders that were searched is one."]}}